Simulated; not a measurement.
{"formula": "Er(OH)2Cl", "space_group": "P2_1/m", "property": "surface energy and band edges", "of": {"face": "(1 0 -1)", "termination": "O, with H at 0.15 Å beneath it as cut"}, "method": {"name": "r²SCAN+rVV10 on a slab, with HSE06 for the band edges that are marked so", "program": "our DFT code", "known_error": "In our tests on ten faces, ionisation energies were on average 0.4 eV off in HSE06 and 0.8 in r²SCAN, and up to 1.1 and 1.7 too low (MgO), and seven faces' affinities 0.3 and 0.4 eV off on average, and up to 0.9 and 1.2; the surface energy is untested."}, "notes": ["Layers, chains or molecules can stay where the learned potential left them, with forces under the limit, so the outer atoms' moves are unsure.", "The cut breaks 7.4 Er–O (2.29 Å) bonds per nm², besides 7.4 H–Cl (2.48 Å) contacts, for the two new faces together.", "The band edges leave out the 4f levels of Er, which may really lie in the gap and set the ionisation energy or the affinity.", "The slab is bare and stoichiometric. A learned potential (PET-OMat) chose its cut and starting positions, from which r²SCAN+rVV10 relaxed it, with its middle held. A reconstruction may have been missed.", "The remaining notes are on the crystal's structure and ground state.", "Er is calculated as trivalent, with its 4f electrons held in the core, so their moment and levels are left out. Its PAW file is pslibrary's, regenerated with an added f projector that was set by agreement with VASP.", "The gap in r²SCAN+rVV10 is usually too narrow, but the 4f levels that are left out, above all Pr's and Tb's, can really lie inside a wide gap, and make the real one narrower still."], "values": {"surface_energy_J_per_m2": 0.65, "ionisation_energy_eV": 6.72, "electron_affinity_eV": 1.47, "ionisation_energy_hse06_eV": 7.32, "electron_affinity_hse06_eV": 1.07, "gap_at_face_eV": 5.25, "tensile_surface_stress_averaged_over_directions_N_per_m": 1.3, "outer_atoms_move_out_from_slab_middle_A": {"O": 0.0}}, "structure": {"cell": {"a": 6.113, "b": 3.544, "c": 6.541, "beta": 106.14}, "sites": [["Er", "2e", 0.2162, 0.25, 0.3892], ["O", "2e", 0.0476, 0.25, 0.6609], ["O", "2e", 0.6044, 0.25, 0.4085], ["H", "2e", 0.1425, 0.25, 0.8067], ["H", "2e", 0.6247, 0.25, 0.2668], ["Cl", "2e", 0.7298, 0.25, 0.9275]], "relaxed_in": "r²SCAN+rVV10", "starting_structure": "a measured one from the Crystallography Open Database", "slab": {"atoms": 48, "thickness_A": 20.2, "surface_cell": {"a": 3.54, "b": 7.61, "gamma": 90.0}}}, "ground_state": {"method": "r²SCAN+rVV10", "program": "our DFT code", "energy_above_hull_meV_per_atom": 0, "magnetic_order_without_4f_moments": "none"}, "notes_on_the_results": {"notes": ["Another cut of this face gives 0.85 J/m²."]}, "run_times": {"this_property": ["The learned potential PET-OMat, first guess at the structure, which DFT may not use (12 atoms): 16 s on 4 vCPUs (AMD EPYC).", "The learned potential PET-OMat, screening and relaxations of candidate slabs, 3 runs (at most 128 atoms): from 53 s (1 face) to 6.3 min (13 faces) on 16 vCPUs, summing to 8.4 min.", "Our DFT code, r²SCAN+rVV10 relaxation in a fixed cell, 8 runs (15 k-points, cell with vacuum): from 10 s (24 atoms, 5 steps) to 25 s (48 atoms, 6 steps) on 16 vCPUs, summing to 1.9 min.", "Our DFT code, r²SCAN+rVV10 single point, 8 runs (cell with vacuum): from 8 s (24 atoms, 24 k-points) to 14 s (48 atoms, 18 k-points) on 16 vCPUs, summing to 81 s.", "Our DFT code, r²SCAN+rVV10 single point, 7 runs: from 7 s (12 atoms, 120 k-points) to 24 s (36 atoms, 8 k-points, cell with vacuum) on 4 vCPUs, summing to 1.7 min.", "Our DFT code, r²SCAN+rVV10 single point with band energies, 4 runs (bands at 28 k-points, cell with vacuum): from 18 s to 60 s (both of those: 36 atoms, 24 k-points) on 16 vCPUs, summing to 2.2 min.", "Our DFT code, r²SCAN+rVV10 single point with band energies, 2 runs (12 atoms, bands at 1 k-point): 5 s (48 k-points) and 5 s (50 k-points) on 4 vCPUs (Intel Xeon).", "Our DFT code, HSE06 single point, 5 runs: from 26 s (12 atoms, 48 k-points) to 5.0 min (36 atoms, 8 k-points, cell with vacuum) on 16 vCPUs, summing to 10 min.", "Together these used 6.7 vCPU-hours.", "These runs were for 4 cuts of its faces together."]}}